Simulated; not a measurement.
{"formula": "K3Mg2Cl6F", "space_group": "I4/mmm", "property": "electric field gradients and quadrupole couplings", "method": {"name": "r²SCAN+rVV10", "program": "dft", "known_error": "In our tests on 74 crystals, 83 quadrupole couplings of various elements lay typically 10% from the measured ones, and within 25% four times in five, though small ones can be far off."}, "notes": ["The gradients are for atoms at rest. Vzz is the tensor's principal value of largest size. A coupling is the size of eQVzz/h, for the isotope's tabulated quadrupole moment Q (Stone, IAEA, INDC(NDS)-0833, 2021). A site's number counts its element's sites in the structure's order.", "The remaining notes are on the crystal's structure and ground state.", "The gap of a halide in r²SCAN+rVV10 is typically 25 to 35% too narrow, by our tests."], "structure": {"cell": {"a": 4.981, "c": 23.181}, "sites": [["K", "2a", 0, 0, 0], ["K", "4e", 0, 0, 0.1782], ["Mg", "4e", 0, 0, 0.417], ["Cl", "4e", 0, 0, 0.3095], ["Cl", "8g", 0, 0.5, 0.0845], ["F", "2b", 0, 0, 0.5]], "relaxed_in": "r²SCAN+rVV10", "starting_structure": "a calculated one, made by putting other elements into a structure from the Materials Project or the Crystallography Open Database and relaxing it with the learned potential PET-OMat"}, "values": {"sites": {"K1": {"Vzz_1e21_V_per_m2": 0.011, "asymmetry": 0.0, "isotope": "39K", "quadrupole_coupling_size_MHz": 0.016, "highest_NQR_line_MHz": 0.008}, "K2": {"Vzz_1e21_V_per_m2": -0.78, "asymmetry": 0.0, "isotope": "39K", "quadrupole_coupling_size_MHz": 1.13, "highest_NQR_line_MHz": 0.567}, "Mg": {"Vzz_1e21_V_per_m2": -1.82, "asymmetry": 0.0, "isotope": "25Mg", "quadrupole_coupling_size_MHz": 8.78, "highest_NQR_line_MHz": 2.63}, "Cl1": {"Vzz_1e21_V_per_m2": 4.08, "asymmetry": 0.0, "Vzz_axis": "along c (towards a neighbouring Mg)", "isotope": "35Cl", "quadrupole_coupling_size_MHz": 8.07, "highest_NQR_line_MHz": 4.03}, "Cl2": {"Vzz_1e21_V_per_m2": 6.6, "asymmetry": 0.37, "Vzz_axis": "at right angles to c (towards a neighbouring Mg)", "isotope": "35Cl", "quadrupole_coupling_size_MHz": 13.0, "highest_NQR_line_MHz": 6.67}, "F": {"Vzz_1e21_V_per_m2": 6.21, "asymmetry": 0.0}}}, "ground_state": {"method": "r²SCAN+rVV10", "program": "dft", "energy_above_hull_meV_per_atom": 28, "magnetic_order": "none"}, "notes_on_the_results": {"notes": ["By Löwdin's projections, Cl1's p orbital along the axis of Vzz holds 1.89 electrons, and the two across it 1.95 each on average; Cl2's p orbital along the axis of Vzz holds 1.88 electrons, and the two across it 1.96 each on average. These counts move charge from anions to cations, so they compare only between sites with like neighbours, and to about 0.03 electron. In our tests an imbalance of under 0.2 electron followed the gradient poorly."]}, "run_times": {"this_property": ["r²SCAN+rVV10 single point with electric field gradients (12 atoms, 128 k-points): 29 s on 4 vCPUs (Intel Xeon).", "r²SCAN+rVV10 single point (12 atoms, 128 k-points): 22 s on 4 vCPUs (Intel Xeon).", "Together these used 3.4 vCPU-minutes."]}}